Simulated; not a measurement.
{"property": "XPS core-level shifts at a defect", "host": "4H-SiC", "formula": "SiC", "space_group": "P6_3mc", "defect": "As on a site of Si next to Si on a site of C", "symbol": "As_Si–Si_C(-1)", "charge": -1, "series": ["Core-level shifts of As in 4H-SiC", "Core-level shifts of the host's atoms around a guest on a site of Si next to Si on a site of C in 4H-SiC"], "method": "Every value is calculated by DFT, and not measured, in the plane-wave PAW program VASP 6.6.1. The cell has 160 sites, on a lattice from r²SCAN in our DFT code, with one mean-value k-point, a cutoff of 410 eV and the PAW files As_GW, C and Si_GW. The start is the lowest state of this charge in an earlier search of many sites, shapes and spins, in r²SCAN and HSE06. Its relaxation is in the meta-GGA r²SCAN, as a closed shell. That state's bonds, charges and core levels are used to choose at most three atoms, within 5.5 Å of the defect. On that structure, r²SCAN, the screened hybrid HSE06 and the GGA PBEsol give each one's binding energy as the difference of two total energies (ΔSCF), without and with a whole core hole. Its electron leaves the cell, the valence electrons relax, and the atoms and the other core electrons are held. The hole has no spin, and there is no spin–orbit coupling. Such an energy holds a constant of the PAW file, so only its shift is given, from a reference in the same supercell. Our own code aligns each cell with the perfect one by its far atoms' core levels, and takes out the potential of a charged defect's images, as Kumagai and Oba's point charges (Phys. Rev. B 89, 195205) in the crystal's calculated static permittivity. Bader charges are from critic2, with the smooth valence density summed in the whole density's basins, so they can differ from all-electron ones. The warm-ups start from neutral atoms' density, which in a charged cell draws a harmless warning from VASP's mixer (BRMIX).", "definitions": "A positive shift is to a higher binding energy. It's that between two peaks of one sample, with one Fermi level, in the limit of few defects. A defect that moves the Fermi level also moves all the peaks together, which isn't counted. A charged defect's own potential is counted, with no screening by free carriers or by a nearby defect of the other sign. The initial-state part is from the Kohn–Sham core level in the ground state, and the screening part is the rest, which is negative where the electrons screen the hole better than at the reference. The final state is the one that an SCF with a closed shell reached, and there are no satellites, widths or intensities. Few atoms lie beside a dilute defect, so a shift doesn't show that its peak could be seen. A small v is a vacancy.", "lab_check": "This method missed its lab check, whose mark was a mean miss of 25%. On 36 shifts of a host's atom with one or two known bonds changed, r²SCAN's mean miss was 0.63 eV, or 56% of the measured shifts' mean size (59% in HSE06 and 52% in PBEsol). Of the 34 that were measured at 0.3 eV or more, it gave 33 the right sign and 1 almost no shift, but it gave the smaller shift of Si–H in silicon the wrong sign. All are lines of O, C, Si, Ge or As, so no metal's line was checked, and none was measured at a lone defect in a bulk crystal. They are of the same bond at a surface, at an interface or in a film, where its strain, screening and charge differ. Our shift was too large in 13 of the 14 where our defect was charged (mostly O–H), and too small in 15 of the 22 where it was neutral. On 6 shifts between two forms of a guest, mostly in heavily doped or implanted samples, r²SCAN's mean miss was 2.55 eV (89%), with every sign right. Most of that miss is from two shifts in SiO₂ between forms of opposite charge, which it made about 2.5 times too large.", "known_error": "In our tests in r²SCAN, a cell about twice as large moved 35 shifts at 16 charged defects by a mean 0.02 eV (1.5% of their mean size) and at most 0.08, and 12 shifts at 6 neutral ones by a mean 0.04 eV (6%) and at most 0.15, at a deep defect in silicon. A cutoff of 600 eV with harder PAW files for the light elements moved 20 shifts by a mean 0.01 eV (0.7%). Like atoms' core levels in the perfect cells differ by up to 0.04 eV, and mostly by under 0.01, so a shift of under 0.1 eV means little. Searching 61 defects again, with three times the random moves, found a lower state at 7 of their 183 stable charges (4%).", "notes": ["This PAW file for As freezes the shallow 3d shell that holds the hole, which can put its shifts off, above all beside O or F. ", "In our tests on a few gas molecules, the frozen core of this PAW file for Si made Si 2p shifts about 10% larger than all-electron ΔSCF's in PySCF with bonds to F or Cl, and about 20% with bonds to O."], "lines": [{"line": "As 3d", "atom": "As2", "which": "the defect's own As", "neighbours_in_r²SCAN": "3 C at 2.06 to 2.07 Å and 1 Si at 2.23 Å", "against": "the line of As_Si(+1) in the same crystal", "note": "With the hole the far atoms feel only part of the charge that they do of a hole in the perfect crystal (54% in PBEsol). So some charge may have fallen towards that hole, or another final state may lie close by, and this shift is less sure.", "shift_eV": {"r²SCAN": -2.85, "HSE06": -2.87, "PBEsol": -2.63}, "agreement_between_methods": "The three methods agree on the sign. They span 0.24 eV, or 9% of their mean size.", "parts_in_r²SCAN_eV": {"initial_state": -2.51, "screening": -0.34}, "alignment_and_images_included_in_r²SCAN_eV": -0.58, "reference_sites_in_r²SCAN": [{"neighbours": "4 C at 1.92 Å", "Bader_charge_e": 1.34}]}, {"line": "Si 2p", "atom": "Si1", "which": "part of the defect itself, on no site of Si's own or sharing one", "neighbours_in_r²SCAN": "3 Si at 2.17 to 2.19 Å and 1 As at 2.23 Å", "against": "the mean line of Si's sites in the perfect crystal", "shift_eV": {"r²SCAN": -2.85, "HSE06": -2.82, "PBEsol": -2.56}, "agreement_between_methods": "The three methods agree on the sign. They span 0.29 eV, or 11% of their mean size.", "parts_in_r²SCAN_eV": {"initial_state": -2.41, "screening": -0.44}, "alignment_and_images_included_in_r²SCAN_eV": -0.24, "reference_sites_in_r²SCAN": [{"share": 0.5, "neighbours": "4 C at 1.88 to 1.89 Å", "Bader_charge_e": 2.74, "shift_from_the_mean_eV": -0.02}, {"share": 0.5, "neighbours": "4 C at 1.89 to 1.90 Å", "Bader_charge_e": 2.73, "shift_from_the_mean_eV": 0.02}]}, {"line": "C 1s", "atom": "C3", "which": "the C whose bonds the defect changes most, or one of several such, which is on or near a site of its own, 2.1 Å from the nearest part of the defect", "neighbours_in_r²SCAN": "3 Si at 1.83 to 1.87 Å and 1 As at 2.06 Å", "against": "the line of C on the same kind of site in the perfect crystal", "shift_eV": {"r²SCAN": -1.14, "HSE06": -1.19, "PBEsol": -0.99}, "shift_from_the_mean_line_of_all_its_sites_eV": {"r²SCAN": -1.11, "HSE06": -1.16, "PBEsol": -0.97}, "agreement_between_methods": "The three methods agree on the sign. They span 0.20 eV, or 18% of their mean size.", "parts_in_r²SCAN_eV": {"initial_state": -0.62, "screening": -0.52}, "alignment_and_images_included_in_r²SCAN_eV": -0.23, "reference_sites_in_r²SCAN": [{"share": 0.5, "neighbours": "4 Si at 1.88 to 1.90 Å", "Bader_charge_e": -2.73, "shift_from_the_mean_eV": -0.03}, {"is_this_atom's": true, "share": 0.5, "neighbours": "4 Si at 1.89 Å", "Bader_charge_e": -2.73, "shift_from_the_mean_eV": 0.03}]}], "structure_in_r²SCAN": {"shape": "One Si lies on a 4-fold site of C, with 3 Si at 2.17 to 2.19 Å and 1 As at 2.23 Å. One As lies 0.54 Å from a 4-fold site of Si, with 3 C at 2.06 to 2.07 Å and 1 Si at 2.23 Å. Those two atoms are 2.23 Å apart. The site of C that holds Si is of kind 1 of 2, which has 4 Si at 1.88 to 1.90 Å in the perfect crystal. The site of Si that holds As is of kind 1 of 2, which has 4 C at 1.88 to 1.89 Å in the perfect crystal.", "largest_force_eV_per_Å": 0.02, "triplet_above_the_closed_shell_at_this_structure_and_k_point_eV": 0.74, "nearest_and_most_shifted_atoms": {"columns": "atom, x, y and z (Å from the defect's middle), and initial-state shift (eV; As 3d, C 1s and Si 2p) from its own site in the perfect crystal, or for one of the defect's own atoms from its reference", "rows": ["Si1 0.002 -1.047 -0.378 -2.41", "As2 -0.002 1.047 0.378 -2.51", "C3 0.002 0.492 2.360 -0.62", "C4 -1.765 1.541 -0.560 -0.55", "C5 1.773 1.547 -0.557 -0.53", "Si6 1.734 -2.176 0.290 -0.76", "Si7 -1.732 -2.184 0.283 -0.73", "Si8 0.000 -1.190 -2.563 -0.76", "Si9 0.000 2.319 2.740 -0.34", "Si10 -1.558 3.231 0.177 -0.39", "Si11 1.565 3.236 0.178 -0.42", "C12 -0.001 0.613 -3.047 -0.36", "C13 -1.544 3.196 2.078 -0.24", "C14 1.549 3.198 2.078 -0.24", "C15 0.004 4.095 -0.455 -0.27", "Si16 -3.128 0.553 0.170 -0.42", "Si17 -1.575 1.456 -2.381 -0.50"]}, "references": {"As_Si(+1)": "One As lies on a 4-fold site of Si, with 4 C at 1.92 Å. The site of Si that holds As is of kind 1 of 2, which has 4 C at 1.88 to 1.89 Å in the perfect crystal."}, "primitive_cell_Å": ["3.0779 0.0000 0.0000", "-1.5390 2.6655 0.0000", "0.0000 0.0000 10.0772"], "supercell_matrix": [[0, 4, 0], [2, -1, -1], [-5, -2, 0]], "nearest_image_Å": 12.3}, "run_times": ["r²SCAN relaxation in VASP, with core levels and a triplet's single point, 2 runs (160 atoms): 633 to 716 s each on 16 vCPUs (AMD EPYC).", "r²SCAN relaxation of the perfect cell in VASP, with core levels and Bader charges (160 atoms): 369 s on 16 vCPUs (AMD EPYC).", "r²SCAN single point in VASP, and its Bader charges in critic2, 3 runs (160 atoms): 228 to 277 s each on 16 vCPUs (AMD EPYC).", "r²SCAN single points without a core hole and with each, in VASP, from a semilocal warm-up, 4 runs (160 atoms): 379 to 752 s each on 16 vCPUs (AMD EPYC, Intel Xeon).", "HSE06 single point without a core hole, in VASP, from a semilocal warm-up, 3 runs (160 atoms): 331 to 740 s each on 16 vCPUs (AMD EPYC, Intel Xeon).", "HSE06 single point with a core hole, in VASP, from a semilocal warm-up, 8 runs (160 atoms): 397 to 798 s each on 16 vCPUs (AMD EPYC, Intel Xeon).", "PBEsol single points without a core hole and with each, in VASP, from a semilocal warm-up, 4 runs (160 atoms): 191 to 450 s each on 16 vCPUs (AMD EPYC, Intel Xeon).", "PBEsol single point without a core hole, in VASP, from a semilocal warm-up (160 atoms): 72 s on 16 vCPUs (AMD EPYC)."]}